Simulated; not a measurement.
{"formula": "RbBi2", "space_group": "Fd-3m", "property": "sound speeds, the Debye temperature, and rough estimates of the thermal conductivity", "method": {"name": "Christoffel's equation for sound, starting from the crystal as relaxed in RPBE", "program": "dft", "run_in": "RPBE", "by_quantity": ["Debye temperature, longitudinal speed of sound, transverse speed of sound: RPBE, from the elastic constants"], "in_general": "The elastic constants, from strained cells in the ground state's own method, give the speeds and the Debye temperature. Cahill's model gives the conductivity of a glass, and Slack's formula a rough one for the crystal, with no scattering calculated and the anharmonicity guessed from Poisson's ratio. In our test on 51 measured crystals, with r²SCAN's elastic constants, Slack's was typically off by a factor of 2.6, either way. The ground state's own program gives the stresses. Our own scripts fit the elastic constants to them, and apply the published formulas."}, "values": {"longitudinal_sound_speed_of_a_polycrystal_in_km/s": 2.25, "shear_sound_speed_of_a_polycrystal_in_km/s": 1.09, "Debye_mean_of_the_sound_speeds_in_km/s": 1.22, "highest_sound_speed_in_any_direction_in_km/s": 2.26, "lowest_sound_speed_in_any_direction_in_km/s": 1.08, "acoustic_impedance_of_a_polycrystal_in_MRayl": 15.7, "Debye_temperature_from_the_elastic_constants_in_K": 106, "least_lattice_thermal_conductivity_at_300_K_by_Cahill's_model_in_W/(m_K)": 0.21, "lattice_thermal_conductivity_at_300_K_by_Slack's_formula_in_W/(m_K)": null}, "structure": {"origin_choice": 2, "cell": {"a": 9.868}, "sites": [["Rb", "8a", 0.125, 0.125, 0.125], ["Bi", "16d", 0.5, 0.5, 0.5]], "relaxed_in": "RPBE", "starting_structure": "a calculated one from the Materials Project"}, "notes_on_the_results": {"notes": ["Sound, from the elastic constants by the DFT code's RPBE: in a polycrystal 2.25 km/s lengthwise and 1.09 in shear, from a bulk modulus of 24.3 GPa, a shear modulus of 8.2 GPa and a density of 6.96 g/cm³. Its acoustic impedance is 15.7 MRayl.", "The three waves' speeds in km/s are 2.26, 1.08 and 1.08 along a. Over all directions they range from 1.08 to 2.26.", "Debye temperature: 106 K, from a mean speed of 1.22 km/s, which is over the single crystal's directions and weights the slowest waves most.", "Cahill's model gives 0.21 W/(m K) at 300 K for the conductivity that its lattice would have as a glass, which is roughly the least that it could have.", "In RPBE it is a metal, whose electrons carry and scatter heat, so Slack's estimate is left out."]}, "run_times": {"this_calculation": ["RPBE relaxation in a fixed cell for the elastic constants, 2 runs (6 atoms, 10×10×10 k-mesh, 3 steps): 24 to 25 s each on 16 vCPUs."]}}